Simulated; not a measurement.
{"formula": "Li6B4O9", "space_group": "P2_1/c", "property": "effective masses", "method": {"name": "r²SCAN without spin–orbit coupling or phonons, as the bare bands' conductivity masses, averaged over each edge's carriers at 300 K", "program": "The DFT code and BoltzTraP2 26.3.1", "known_error": "We have no test on bands as narrow as its holes', whose masses depend strongly on the functional, and whose real carriers often hop as small polarons, while in our tests the electrons' masses of 12 semiconductors were 8% off HSE06's."}, "notes": ["A carrier's mass is the harmonic mean over directions.", "The distance to the next band is the least at one k-point, among the states within 0.1 eV of the edge.", "A density-of-states mass gives the effective density of states at 300 K, and can lie under the conductivity mass where a band isn't parabolic.", "Values are capped at 50 mₑ. A heavier mass is only rough, and the interpolation's noise can make it far too light.", "Coordinates of k are in the reciprocal axes of the conventional cell.", "The remaining notes are on the crystal's structure and ground state.", "The gap in r²SCAN is typically 20 to 30% too narrow, by our tests."], "values": {"electron_mass_mₑ": 0.66, "electron_masses_by_direction_mₑ": {"at 2° from a": 0.43, "along b": 0.76, "at 2° from the normal to the ab plane": 1.1}, "electron_density_of_states_mass_mₑ": 0.72, "effective_density_of_conduction_states_at_300_K_per_cm3": 1.5e+19, "conduction_bottom_at": "Γ", "distance_to_the_next_conduction_band_eV": 0.0, "hole_mass_mₑ": 15, "hole_masses_by_direction_mₑ": {"at 7° from the normal to the ab plane": 8.3, "at 7° from a": 14, "along b": "over 50"}, "hole_density_of_states_mass_mₑ": 11, "effective_density_of_valence_states_at_300_K_per_cm3": 8.7e+20, "valence_top_at": "zone-boundary point k = (0, 0, 0.5)", "distance_to_the_next_valence_band_eV": 0.0}, "structure": {"cell": {"a": 3.301, "b": 23.332, "c": 9.555, "beta": 107.09}, "sites": [["Li", "4e", 0.1284, 0.2065, 0.3026], ["Li", "4e", 0.129, 0.5575, 0.4592], ["Li", "4e", 0.248, 0.0417, 0.4895], ["Li", "4e", 0.305, 0.7038, 0.6487], ["Li", "4e", 0.3526, 0.143, 0.0226], ["Li", "4e", 0.3644, 0.6199, 0.1815], ["B", "4e", 0.3756, 0.1479, 0.5645], ["B", "4e", 0.369, 0.586, 0.7028], ["B", "4e", 0.4218, 0.2429, 0.083], ["B", "4e", 0.496, 0.0234, 0.2376], ["O", "4e", 0.2166, 0.1405, 0.4208], ["O", "4e", 0.244, 0.6242, 0.5942], ["O", "4e", 0.2673, 0.2316, 0.9387], ["O", "4e", 0.3151, 0.5281, 0.6627], ["O", "4e", 0.3378, 0.5263, 0.1171], ["O", "4e", 0.446, 0.0979, 0.6505], ["O", "4e", 0.4632, 0.0692, 0.1456], ["O", "4e", 0.4826, 0.1995, 0.6383], ["O", "4e", 0.4684, 0.7015, 0.3125]], "relaxed_in": "r²SCAN", "starting_structure": "a measured one from the Crystallography Open Database"}, "ground_state": {"method": "r²SCAN", "program": "dft", "energy_above_hull_meV_per_atom": 8, "magnetic_order": "none"}, "notes_on_the_results": {"notes": ["Holes, whose edge lies at the zone-boundary point k = (0, 0, 0.5): 8.32 mₑ at 7° from the normal to the ab plane, 14.1 at 7° from a and 71 along b, with a harmonic mean of 14.6. Their density-of-states mass, with all bands and valleys, is 10.6 mₑ. Two bands meet at the edge, to within 5 meV."]}, "run_times": {"this_property": ["r²SCAN single point with band energies, 7 runs (76 atoms, 21 k-points): from 12 s (bands at 1 k-point) to 2.4 min (bands at 194 k-points) on 16 vCPUs (AMD EPYC), summing to 9.2 min.", "BoltzTraP2, band interpolation and Boltzmann transport (76 atoms, 14 bands, 587 irreducible k-points): 13 s on 4 vCPUs (AMD EPYC).", "Together these used 2.5 vCPU-hours."]}}